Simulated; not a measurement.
{"formula": "La2Pd3Ge4Si", "space_group": "P-4m2", "property": "band gap", "method": {"name": "HSE06, without phonons or spin–orbit coupling", "program": "dft", "known_error": "In our tests HSE06 closed several narrow gaps, of up to 0.3 eV, and an optical one of 0.75 eV. A zero can also be false where the real crystal has a lower symmetry."}, "structure": {"cell": {"a": 4.389, "c": 10.132}, "sites": [["La", "2g", 0, 0.5, 0.2523], ["Pd", "1a", 0, 0, 0], ["Pd", "2g", 0, 0.5, 0.624], ["Ge", "1c", 0.5, 0.5, 0.5], ["Ge", "1d", 0, 0, 0.5], ["Ge", "2g", 0, 0.5, 0.8676], ["Si", "1b", 0.5, 0.5, 0]], "relaxed_in": "r²SCAN", "starting_structure": "a calculated one from the Alexandria database"}, "values": {"band_gap_eV": 0.0}, "ground_state": {"method": "r²SCAN", "program": "dft", "energy_above_hull_meV_per_atom": 73, "band_gap_eV": 0.0, "magnetic_order": "none"}, "run_times": {"this_property": ["HSE06 single point with band energies (10 atoms, 72 k-points, bands at 4 k-points): 29 s on 16 vCPUs (AMD EPYC)."]}}